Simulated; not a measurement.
{"formula": "Ta4AlC3", "space_group": "P6_3/mmc", "property": "barrier to an atom's migration", "of": {"atom": "Al", "mechanism": "vacancy", "path": "the easiest"}, "method": {"name": "r²SCAN in a supercell, on paths from nudged elastic bands in the learned potential PET-MAD", "program": "The DFT code, with UPET 0.3.1 and ASE 3.30 for the paths", "known_error": "For vacancies in eight pure metals in our tests, plain r²SCAN missed measured barriers by 0.12 eV on average."}, "notes": ["The barrier is the least energy, above the lowest form of one isolated vacancy, at which the hops that were found join into an endless path. The energy to make the vacancy, its binding to other defects, and zero-point motion are left out.", "The supercell has 112 atoms and repeats every 8.3 Å, with the crystal's lattice held. The vacancy is neutral, since the crystal is a metal.", "The potential's own figures and the size corrections come from structures that the learned potential PET-MAD relaxed and DFT didn't. The potential was trained on r²SCAN.", "Only hops between Al's own sites were tried, though in an alloy a path through another element's may be lower.", "Each energy has its own size correction, for the strain between the defect and its periodic copies, which the potential finds in a cell of 224 atoms. The nearest copies lie hardly farther off in the larger cell, so it shows only part of the strain.", "The search follows a limited number of forms and hops, and can miss a lower path.", "Fixed settings of the search for hops, unless a run says otherwise: BFGS relaxes the defect's forms to 0.015 eV/Å or for 150 steps, whichever comes first. Each hop is first relaxed halfway along, in up to 5 of the roomiest ways past the atoms in between. Only hops that may bear on a barrier, and a few more, get a band, by one of those ways. Another way gets one only if its middle lies below that band's top, so a lower way can be missed. A band starts with 5 to 9 images between its ends, and has springs of 1 eV/Å² and the improved tangent. FIRE moves it to 0.3 eV/Å or for 25 steps, and then, with its top image climbing and looser limits for the others, to 0.04 eV/Å or for 80 steps. A band that passes a resting place is split there. A top image that hasn't settled is then moved on its own, by BFGS. A hop is given up if its ends relax to other places, if over 0.12 eV/Å is left on its top image, or if an atom jumps over 2.2 Å between images. In a larger cell BFGS relaxes each form and saddle to 0.01 eV/Å or for 110 steps, with a saddle kept from moving along its band. Any band still running 120 minutes into the search is stopped, and so is any relaxation at 180 minutes.", "Fixed settings of DFT's correction of a hop: it takes up to 10 quasi-Newton steps, which start from the potential's force constants and move no atom over 0.2 Å. They end once the next is predicted to change the energy by under 0.02 eV, or 0.06 after the last that is allowed, and that change is added. A saddle whose first forces reach 0.15 eV/Å (rms) is also tested by a step off it, if any step is left.", "The values leave out spin–orbit coupling."], "caution": "The crystal's structure or ground state is in some doubt; see the notes after the results.", "values": {"barrier_eV": 0.7, "path_crosses_the_crystal": "in the ab plane", "hops_calculated_in_DFT": [{"between": "two Al sites", "length_Å": 3.13, "direction": "along a", "saddle_above_the_lowest_form_eV": 0.7}], "neighbours_of_the_moving_atom": {"at_the_limiting_saddle": "6 Ta at 2.66 to 3.03 Å, 2 C at 3.49 Å and 2 Al at 2.59 to 2.91 Å", "nearest_other_atom_there": "Al at 3.92 Å", "nearest_Ta_there_had_they_not_moved": "2.58 to 3.09 Å", "nearest_Ta_when_it_is_on_its_lattice_site": "6 at 2.87 Å"}, "size_correction_in_the_barrier_eV": 0.0, "by_the_learned_potential_alone": {"barrier_eV": 0.77, "energies_along_the_limiting_hop_without_size_correction_eV": [0.0, 0.27, 0.59, 0.77, 0.59, 0.26, 0.0], "limiting_hop_bows_by_Å": 0.4}}, "structure": {"cell": {"a": 3.125, "c": 24.167}, "sites": [["Ta", "4e", 0, 0, 0.1574], ["Ta", "4f", "1/3", "2/3", 0.0553], ["Al", "2c", "1/3", "2/3", 0.25], ["C", "2a", 0, 0, 0], ["C", "4f", "1/3", "2/3", 0.6079]], "relaxed_in": "r²SCAN", "starting_structure": "a measured one from the Crystallography Open Database"}, "ground_state": {"method": "r²SCAN", "program": "dft", "energy_above_hull_meV_per_atom": 4, "magnetic_order": "none"}, "notes_on_the_results": {"notes": ["On the potential's vacancy and saddle, r²SCAN found forces of 0.16 eV/Å (rms). Relaxing them in r²SCAN moved atoms by up to 0.07 Å. That took 2 steps for the vacancy and 3 steps for the saddle.", "No barrier is given for all three directions, since Al's sites don't join up in all three directions by hops of up to 5.8 Å, the longest that the search follows.", "In the supercell the potential has 0.77 eV for the saddle that limits its own easiest path, and on the same structures, with no atom moved, a second potential, PET-OMat, has 0.82 eV.", "The remaining notes are on the crystal's structure and ground state.", "Learned potentials relaxed some other structures of this formula and put them higher, and DFT didn't calculate them, so one may still be lower."]}, "run_times": {"this_property": ["The learned potential PET-MAD, relaxations and nudged elastic bands for a vacancy's hops, then single points of the smaller cell in PET-OMat (111 atoms, at least 1 path, minima and saddles relaxed again with 223 atoms): 1.7 min on 16 vCPUs (AMD EPYC).", "The learned potential PET-MAD, finite-difference Hessian to precondition DFT's steps, 2 runs (111 atoms): 2.0 min each on 4 vCPUs (AMD EPYC).", "r²SCAN single point, 8 runs (111 atoms, 40 k-points): 3.4 to 3.8 min each on 16 vCPUs (AMD EPYC), summing to 28 min.", "Together these used 8.3 vCPU-hours."]}}